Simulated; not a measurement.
{"formula": "Sc3Mg4In", "space_group": "Immm", "property": "magnetic ground state among collinear orders", "method": {"name": "r²SCAN", "program": "dft", "known_error": "On metals with no moment on V to Ni or in an f shell in our tests, it told rightly whether a magnet has a net moment or is an antiferromagnet in 4 of 7, gave moments to 7 of 18 that have no magnetic order, and made weak magnets' moments several times too large. Its competing phases and elements may have used any of our builds. Put on one zero, their energies agreed within 0.13 meV per atom in nine of ten, but about one magnetic run in fifty ended in another state."}, "notes": ["The moments are spins alone, and a site's is that within a sphere whose radius is about 0.4 of its atom's shortest bond.", "A label such as Sc1 counts that element's sites, in the structure's order.", "r²SCAN can give a metal moments that are too large, or that the real one lacks, and can choose the wrong order."], "caution": "Some of these results are doubtful; see the notes after them.", "values": {"magnetic_order": "antiferromagnetic", "kind_of_order_is_decided_in_this_method": true, "net_moment_μB_per_formula_unit": 0.0, "site_moments_μB": {"Sc1": [0.51, -0.51], "Sc2": [0.26, -0.26]}, "list_of_orders": [{"order": "the ground state's order (spins opposed in all of the Sc1–Sc1 pairs at 4.42 Å, all of the Sc2–Sc2 pairs at 4.42 Å, none of the Sc1–Sc1 pairs at 4.69 Å and half of the Sc2–Sc2 pairs at 5.54 Å)", "energy_meV_per_magnetic_atom": -19.4}, {"order": "spins opposed in none of the Sc1–Sc1 pairs at 4.42 Å, none of the Sc2–Sc2 pairs at 4.42 Å, none of the Sc1–Sc1 pairs at 4.69 Å and all of the Sc2–Sc2 pairs at 5.54 Å", "energy_meV_per_magnetic_atom": -12.5}, {"order": "parallel spins", "energy_meV_per_magnetic_atom": 0}]}, "structure": {"cell": {"a": 4.415, "b": 4.688, "c": 17.616}, "sites": [["Sc", "2a", 0, 0, 0], ["Sc", "4j", 0.5, 0, 0.378], ["Mg", "4i", 0, 0, 0.2461], ["Mg", "4j", 0.5, 0, 0.1299], ["In", "2c", 0.5, 0.5, 0]], "relaxed_in": "r²SCAN", "starting_structure": "a calculated one from the Alexandria database"}, "ground_state": {"method": "r²SCAN", "program": "dft", "energy_above_hull_meV_per_atom": 38}, "notes_on_the_results": {"notes": ["By their coarse meshes of k-points, the list's energies can be several meV off.", "Spins are opposed in all of the Sc1–Sc1 pairs at 4.42 Å and in none at 4.69 Å. The spins form alternating (101) layers, 4.3 Å apart.", "This is the lowest state found from 13 collinear starts. The list's distances and energies, per magnetic atom, are from rougher runs with fewer k-points, on the structure relaxed from parallel spins. With the full k-points, and relaxed only where that promised a gain, this state lies 21 meV per magnetic atom below parallel spins. Relaxing this order promised next to no gain, so its structure is the one to which the parallel start relaxed. The list leaves out further states, from +30 up. The atoms that count as magnetic here are 1/3 of the Sc."]}}